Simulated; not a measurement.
{"material": "amorphous Mg₀.₆Al₀.₄O₁.₂ on InGaP₂", "family": "amorphous insulators on silicon, germanium and other cubic channels", "design": {"channel": "InGaP2", "host": "Mg", "guest": "Al", "share": 0.4, "nitrogen": 0}, "what": "one periodic stack of amorphous Mg₀.₆Al₀.₄O₁.₂ and InGaP₂(001), with two interfaces", "formula": "Al30Ga24In24Mg45O102P40", "method": "A stack is periodic, with two abrupt interfaces on InGaP₂(001), and has no native oxide, interlayer, hydrogen or fixed charge. Both of the channel's faces end in Ga and In. The insulator has just enough extra anions to take the electrons of the faces' cut bonds. The channel is an unstrained, ordered cell of eight atoms, and not a random alloy. The insulator was melted and quenched between the faces by the learned potential PET-MAD, with every mass set to 25 u, under restraints that keep the channel whole, its back bonds free of anions, the anions apart and the film unpolarised. Then r²SCAN relaxed it for up to about eight steps at one k-point, with the channel's inner planes held, and lined up the two sides by the potentials at their atoms. The insulator's edges are medians over 6 cells of the glass alone, which PET-MAD quenched and r²SCAN relaxed. They are from PBE0 with 1/ε∞ of exact exchange, in one snapshot of PET-MAD's zero-point and 300 K vibrations. The channel's edges are HSE06's at r²SCAN's lattice, with the valence edge raised as spin–orbit coupling raises r²SCAN's. The code is our DFT code, but for the channel's lattice and spin–orbit shift and the glass's ε∞, which are VASP's.", "check_against_measurements": {"summary": "This method failed its check, against internal photoemission from one group on 12 channels and photoemission from seven groups on silicon. Between channels, a change in the insulator's conduction edge over the channel's valence edge was 0.68 eV off (root mean square), where 0.5 was allowed and predicting no change gives 0.70. A change of insulator was 0.69 eV off for electrons, against 0.64, and 0.87 for holes, against 0.92. Without silica, both were about twice as far off as predicting no change. Against internal photoemission, the conduction edges of insulators other than silica lay 0.5 eV too low on silicon, on average, and 0.5 eV too high on germanium. Barriers for holes were 0.7 eV too high on average, and Al₂O₃'s and HfO₂'s on silicon 0.9 to 2.3 eV too high. Nine of the alloy channels weren't compared, SiGe among them. The channel's gap, which the barrier for electrons subtracts, is unchecked, as are the density, the permittivity and the bonds.", "properties": {}}, "caveats": ["The potential feels no long-range field, and it sets where the ions near the interface end up, and so the interface's dipole. Melting eight pairs again in r²SCAN moved their mean barriers by up to 0.7 eV, and the standard errors leave that out.", "A stack has a gap if r²SCAN gives it over 0.3 eV at its one k-point. The others are averaged in, and the mean is unsound if they are the majority.", "By our own rule, a cell is partly crystallised if its cations' strongest Bragg peak is over half a perfect crystal's. Glassy ones have 0.15 to 0.4 of it, and some lie between.", "The hybrid's gaps of these glasses can miss those of real films by about 2 eV either way. Silica's is 9.9 eV against a measured 8.9 (Afanas'ev and Stesmans, 2000)."], "this_stack": {"electron_barrier_ev": 1.514, "hole_barrier_ev": 3.144, "r2scan_gap_at_one_k_point_ev": 2.002}, "mean_of_all_stacks": {"electron_barrier_ev": 1.667, "hole_barrier_ev": 2.991, "percent_with_a_gap": 100.0}, "partly_crystallised": false, "strongest_bragg_peak_of_the_cations": 0.23, "mean_atom_of_the_channel_faces": {"bonds_to_insulator_anions": 2.125, "bonds_to_insulator_cations": 0.5, "bonds_along_the_face": 0.0, "share_with_under_four_bonds": 0.0}, "largest_force_left_ev_angstrom": 0.051, "quench_ps": 14.4, "structure_from_learned_potential": {"lattice_angstrom": [[11.355, 0.0, 0.0], [0.0, 11.355, 0.0], [0.0, 0.0, 33.136]], "sites_fractional": [["Ga", 0.9891, 0.0316, 0.4276], ["In", 0.2299, 0.2277, 0.4333], ["Ga", 0.0077, 0.5244, 0.4192], ["In", 0.2388, 0.7397, 0.423], ["Ga", 0.5173, 0.0209, 0.4279], ["In", 0.7439, 0.2511, 0.4213], ["Ga", 0.5233, 0.5448, 0.4325], ["In", 0.7592, 0.7494, 0.4261], ["P", 0.1142, 0.3693, 0.3867], ["P", 0.3844, 0.1317, 0.3876], ["P", 0.1044, 0.8834, 0.3884], ["P", 0.3931, 0.6303, 0.3848], ["P", 0.6053, 0.3888, 0.3895], ["P", 0.8849, 0.1361, 0.3792], ["P", 0.6157, 0.8746, 0.387], ["P", 0.8845, 0.6327, 0.3788], ["Ga", 0.0061, 0.2554, 0.3402], ["In", 0.25, 0.001, 0.3442], ["Ga", 0.0042, 0.7577, 0.3408], ["In", 0.2521, 0.4971, 0.3442], ["Ga", 0.496, 0.2537, 0.3434], ["In", 0.7484, 0.9977, 0.3423], ["Ga", 0.5046, 0.7532, 0.342], ["In", 0.7467, 0.4979, 0.3418], ["P", 0.1144, 0.125, 0.2998], ["P", 0.3856, 0.375, 0.2998], ["P", 0.1144, 0.625, 0.2998], ["P", 0.3856, 0.875, 0.2998], ["P", 0.6144, 0.125, 0.2998], ["P", 0.8856, 0.375, 0.2998], ["P", 0.6144, 0.625, 0.2998], ["P", 0.8856, 0.875, 0.2998], ["Ga", 0.0, 0.0, 0.257], ["In", 0.25, 0.25, 0.257], ["Ga", 0.0, 0.5, 0.257], ["In", 0.25, 0.75, 0.257], ["Ga", 0.5, 0.0, 0.257], ["In", 0.75, 0.25, 0.257], ["Ga", 0.5, 0.5, 0.257], ["In", 0.75, 0.75, 0.257], ["P", 0.1144, 0.375, 0.2142], ["P", 0.3856, 0.125, 0.2142], ["P", 0.1144, 0.875, 0.2142], ["P", 0.3856, 0.625, 0.2142], ["P", 0.6144, 0.375, 0.2142], ["P", 0.8856, 0.125, 0.2142], ["P", 0.6144, 0.875, 0.2142], ["P", 0.8856, 0.625, 0.2142], ["Ga", 0.0, 0.25, 0.1713], ["In", 0.25, 0.0, 0.1713], ["Ga", 0.0, 0.75, 0.1713], ["In", 0.25, 0.5, 0.1713], ["Ga", 0.5, 0.25, 0.1713], ["In", 0.75, 0.0, 0.1713], ["Ga", 0.5, 0.75, 0.1713], ["In", 0.75, 0.5, 0.1713], ["P", 0.1144, 0.125, 0.1285], ["P", 0.3856, 0.375, 0.1285], ["P", 0.1144, 0.625, 0.1285], ["P", 0.3856, 0.875, 0.1285], ["P", 0.6144, 0.125, 0.1285], ["P", 0.8856, 0.375, 0.1285], ["P", 0.6144, 0.625, 0.1285], ["P", 0.8856, 0.875, 0.1285], ["Ga", 0.9971, 0.9938, 0.083], ["In", 0.2538, 0.2469, 0.0858], ["Ga", 0.0047, 0.4979, 0.0847], ["In", 0.2506, 0.7496, 0.0844], ["Ga", 0.4997, 0.002, 0.0845], ["In", 0.7553, 0.2463, 0.0844], ["Ga", 0.5013, 0.5024, 0.0864], ["In", 0.7544, 0.7523, 0.0833], ["P", 0.1349, 0.3857, 0.0433], ["P", 0.3824, 0.1217, 0.0412], ["P", 0.1134, 0.8638, 0.0383], ["P", 0.395, 0.6299, 0.0425], ["P", 0.6233, 0.3861, 0.0443], ["P", 0.881, 0.1152, 0.039], ["P", 0.622, 0.8863, 0.0404], ["P", 0.8978, 0.6264, 0.0389], ["Ga", 0.0269, 0.2404, 0.0108], ["In", 0.2385, 0.9986, 0.9963], ["Ga", 0.0376, 0.7145, 0.9916], ["In", 0.28, 0.5047, 0.9947], ["Ga", 0.5013, 0.2617, 0.0062], ["In", 0.7146, 0.0285, 0.9888], ["Ga", 0.5039, 0.7624, 0.9999], ["In", 0.7338, 0.5341, 0.0001], ["O", 0.6637, 0.9778, 0.7475], ["O", 0.5394, 0.5174, 0.8942], ["O", 0.1263, 0.4413, 0.7443], ["O", 0.6523, 0.627, 0.4562], ["Al", 0.7197, 0.113, 0.6334], ["O", 0.554, 0.3343, 0.5463], ["O", 0.6823, 0.6197, 0.8006], ["O", 0.5163, 0.8967, 0.6033], ["O", 0.2988, 0.3194, 0.4818], ["Mg", 0.0663, 0.7067, 0.5904], ["O", 0.9891, 0.8701, 0.6106], ["O", 0.3349, 0.5405, 0.9309], ["Mg", 0.9856, 0.4536, 0.5742], ["Al", 0.3224, 0.5502, 0.8164], ["O", 0.202, 0.7963, 0.6244], ["Mg", 0.0969, 0.5445, 0.4962], ["Mg", 0.5482, 0.3464, 0.7636], ["O", 0.6544, 0.8559, 0.6782], ["Al", 0.0448, 0.8977, 0.9156], ["Mg", 0.5927, 0.3782, 0.6869], ["Al", 0.7834, 0.6268, 0.586], ["Mg", 0.5916, 0.1681, 0.5565], ["O", 0.2263, 0.0414, 0.6158], ["Al", 0.0268, 0.8936, 0.8176], ["Mg", 0.5103, 0.6176, 0.7718], ["Al", 0.912, 0.8578, 0.5001], ["Mg", 0.7326, 0.9866, 0.8001], ["Mg", 0.7961, 0.7176, 0.8298], ["O", 0.6019, 0.1715, 0.9763], ["Mg", 0.2853, 0.722, 0.6704], ["Mg", 0.4003, 0.3108, 0.8298], ["Al", 0.1248, 0.9348, 0.6332], ["Mg", 0.5623, 0.1283, 0.9218], ["O", 0.3996, 0.0576, 0.7009], ["O", 0.0427, 0.4508, 0.8976], ["Mg", 0.3807, 0.9111, 0.7347], ["Mg", 0.6039, 0.5037, 0.838], ["Mg", 0.4792, 0.0675, 0.8212], ["Mg", 0.4437, 0.3194, 0.5944], ["Mg", 0.3086, 0.0595, 0.5647], ["Mg", 0.9531, 0.1601, 0.7969], ["Al", 0.5845, 0.6398, 0.507], ["O", 0.8772, 0.5047, 0.7571], ["O", 0.6942, 0.5894, 0.5418], ["Mg", 0.8831, 0.2311, 0.5764], ["Al", 0.3101, 0.1803, 0.8899], ["Al", 0.4204, 0.8644, 0.5018], ["O", 0.9192, 0.2688, 0.8901], ["Mg", 0.4667, 0.8303, 0.8146], ["O", 0.5294, 0.4186, 0.6326], ["O", 0.2106, 0.3076, 0.6619], ["O", 0.4443, 0.8251, 0.892], ["O", 0.8261, 0.8651, 0.5434], ["O", 0.9812, 0.773, 0.9425], ["O", 0.8217, 0.1216, 0.6734], ["O", 0.5138, 0.7831, 0.7514], ["Al", 0.1823, 0.7239, 0.7539], ["O", 0.0244, 0.3204, 0.8155], ["Mg", 0.4326, 0.5561, 0.6375], ["Mg", 0.9288, 0.3375, 0.4967], ["Mg", 0.5729, 0.0928, 0.7135], ["Mg", 0.3697, 0.7942, 0.5935], ["Mg", 0.8399, 0.5856, 0.5065], ["Al", 0.155, 0.3384, 0.783], ["O", 0.6497, 0.2436, 0.7287], ["O", 0.723, 0.2205, 0.5953], ["Mg", 0.6531, 0.896, 0.5585], ["O", 0.6551, 0.0982, 0.4415], ["Mg", 0.0881, 0.6809, 0.8422], ["Mg", 0.399, 0.6579, 0.8859], ["O", 0.9591, 0.0257, 0.914], ["O", 0.6132, 0.6593, 0.9727], ["O", 0.8162, 0.516, 0.9343], ["O", 0.4666, 0.4582, 0.8031], ["O", 0.9803, 0.3154, 0.6178], ["O", 0.4402, 0.1478, 0.5861], ["Mg", 0.0748, 0.0636, 0.5163], ["Mg", 0.6238, 0.8697, 0.8903], ["Al", 0.3583, 0.914, 0.9244], ["Mg", 0.8935, 0.668, 0.9042], ["O", 0.7337, 0.729, 0.8856], ["Mg", 0.1739, 0.5497, 0.9134], ["O", 0.029, 0.8324, 0.8667], ["Al", 0.58, 0.7961, 0.6378], ["O", 0.714, 0.7393, 0.6135], ["Mg", 0.4344, 0.3927, 0.5114], ["Al", 0.7377, 0.5734, 0.7529], ["O", 0.2495, 0.8102, 0.7177], ["Al", 0.6887, 0.2403, 0.8353], ["Mg", 0.1998, 0.799, 0.5178], ["O", 0.401, 0.3086, 0.891], ["Mg", 0.1209, 0.1853, 0.6346], ["O", 0.4452, 0.9893, 0.4741], ["O", 0.4375, 0.6639, 0.8263], ["O", 0.8072, 0.4967, 0.6147], ["O", 0.8244, 0.2173, 0.4768], ["Mg", 0.0404, 0.1648, 0.9323], ["Mg", 0.2351, 0.0743, 0.7974], ["O", 0.3995, 0.8667, 0.9735], ["O", 0.7942, 0.3608, 0.6845], ["Al", 0.7949, 0.2309, 0.7124], ["O", 0.3163, 0.7769, 0.4762], ["O", 0.2727, 0.5469, 0.6727], ["Al", 0.8943, 0.9572, 0.579], ["O", 0.0093, 0.4887, 0.6755], ["O", 0.5867, 0.1176, 0.6562], ["O", 0.3324, 0.1495, 0.8386], ["Mg", 0.6623, 0.6073, 0.9198], ["O", 0.9153, 0.1599, 0.7386], ["Mg", 0.886, 0.4575, 0.8168], ["O", 0.1322, 0.6034, 0.4431], ["O", 0.0302, 0.6825, 0.7345], ["Al", 0.9096, 0.7892, 0.7428], ["O", 0.0669, 0.0355, 0.807], ["O", 0.8844, 0.8502, 0.7938], ["O", 0.4246, 0.37, 0.9728], ["O", 0.1965, 0.1616, 0.5386], ["O", 0.4527, 0.721, 0.6525], ["Mg", 0.8151, 0.1104, 0.8924], ["O", 0.7718, 0.9808, 0.6109], ["Al", 0.1568, 0.4523, 0.654], ["O", 0.5507, 0.2225, 0.8087], ["O", 0.6, 0.9348, 0.8343], ["O", 0.3259, 0.8928, 0.5447], ["O", 0.084, 0.39, 0.5242], ["O", 0.0592, 0.8889, 0.5114], ["O", 0.373, 0.6198, 0.5858], ["O", 0.3926, 0.0682, 0.9156], ["O", 0.6872, 0.9948, 0.9264], ["Mg", 0.8126, 0.859, 0.6528], ["O", 0.7687, 0.722, 0.7342], ["O", 0.9377, 0.4882, 0.4689], ["O", 0.9541, 0.0858, 0.5586], ["O", 0.252, 0.4049, 0.8172], ["Al", 0.9162, 0.393, 0.9259], ["O", 0.0925, 0.1205, 0.4581], ["O", 0.9282, 0.6106, 0.8446], ["O", 0.2864, 0.6079, 0.766], ["O", 0.199, 0.9216, 0.93], ["O", 0.9086, 0.8982, 0.705], ["O", 0.2343, 0.61, 0.8598], ["Mg", 0.3107, 0.2162, 0.71], ["O", 0.0592, 0.0466, 0.6664], ["O", 0.3711, 0.9614, 0.7906], ["Mg", 0.3002, 0.4726, 0.7265], ["Al", 0.7522, 0.0789, 0.4839], ["O", 0.4767, 0.5382, 0.4868], ["O", 0.9263, 0.6271, 0.562], ["O", 0.1667, 0.6417, 0.5392], ["O", 0.5475, 0.7859, 0.5188], ["O", 0.309, 0.3994, 0.5573], ["Al", 0.2517, 0.5437, 0.5702], ["O", 0.4215, 0.3489, 0.7206], ["O", 0.8501, 0.3773, 0.5454], ["Al", 0.2143, 0.3068, 0.5268], ["O", 0.6127, 0.506, 0.7325], ["Al", 0.4374, 0.4256, 0.9227], ["O", 0.8698, 0.7312, 0.4751], ["Al", 0.9398, 0.0507, 0.6995], ["Al", 0.0062, 0.5249, 0.7283], ["Mg", 0.6938, 0.3929, 0.5768], ["O", 0.1245, 0.7879, 0.7969], ["Al", 0.646, 0.8336, 0.7299], ["O", 0.1343, 0.6022, 0.969], ["Al", 0.0577, 0.317, 0.8692], ["O", 0.6715, 0.0467, 0.5265], ["O", 0.2118, 0.2114, 0.7605], ["Mg", 0.4423, 0.0507, 0.6374], ["O", 0.8716, 0.979, 0.4667], ["O", 0.1274, 0.1397, 0.9818], ["Al", 0.8914, 0.4115, 0.6493], ["O", 0.6658, 0.2035, 0.885], ["O", 0.7307, 0.3866, 0.825], ["O", 0.1601, 0.223, 0.8925], ["O", 0.801, 0.1284, 0.8236], ["O", 0.1322, 0.5188, 0.6049], ["O", 0.9546, 0.3024, 0.9656]]}, "structure_after_r2scan": {"lattice_angstrom": [[11.355, 0.0, 0.0], [0.0, 11.355, 0.0], [0.0, 0.0, 33.136]], "sites_fractional": [["Ga", 0.9829, 0.0262, 0.4296], ["In", 0.223, 0.2203, 0.4351], ["Ga", 0.0018, 0.5206, 0.4213], ["In", 0.234, 0.7332, 0.4248], ["Ga", 0.5097, 0.0135, 0.4299], ["In", 0.7367, 0.2421, 0.4226], ["Ga", 0.5173, 0.5385, 0.4336], ["In", 0.7533, 0.7423, 0.4273], ["P", 0.1099, 0.3655, 0.3883], ["P", 0.3806, 0.1289, 0.3889], ["P", 0.101, 0.8797, 0.3899], ["P", 0.3896, 0.6278, 0.3854], ["P", 0.6023, 0.3845, 0.3905], ["P", 0.8819, 0.1328, 0.3802], ["P", 0.6117, 0.8708, 0.388], ["P", 0.8821, 0.6305, 0.3796], ["Ga", 0.0032, 0.2529, 0.3407], ["In", 0.2472, 0.998, 0.345], ["Ga", 0.0024, 0.7559, 0.3413], ["In", 0.2486, 0.4938, 0.3449], ["Ga", 0.4936, 0.2509, 0.3439], ["In", 0.7453, 0.9943, 0.3429], ["Ga", 0.5018, 0.7507, 0.3422], ["In", 0.7443, 0.495, 0.3425], ["P", 0.1144, 0.125, 0.2998], ["P", 0.3856, 0.375, 0.2998], ["P", 0.1144, 0.625, 0.2998], ["P", 0.3856, 0.875, 0.2998], ["P", 0.6144, 0.125, 0.2998], ["P", 0.8856, 0.375, 0.2998], ["P", 0.6144, 0.625, 0.2998], ["P", 0.8856, 0.875, 0.2998], ["Ga", 0.0, 0.0, 0.257], ["In", 0.25, 0.25, 0.257], ["Ga", 0.0, 0.5, 0.257], ["In", 0.25, 0.75, 0.257], ["Ga", 0.5, 0.0, 0.257], ["In", 0.75, 0.25, 0.257], ["Ga", 0.5, 0.5, 0.257], ["In", 0.75, 0.75, 0.257], ["P", 0.1144, 0.375, 0.2142], ["P", 0.3856, 0.125, 0.2142], ["P", 0.1144, 0.875, 0.2142], ["P", 0.3856, 0.625, 0.2142], ["P", 0.6144, 0.375, 0.2142], ["P", 0.8856, 0.125, 0.2142], ["P", 0.6144, 0.875, 0.2142], ["P", 0.8856, 0.625, 0.2142], ["Ga", 0.0, 0.25, 0.1713], ["In", 0.25, 0.0, 0.1713], ["Ga", 0.0, 0.75, 0.1713], ["In", 0.25, 0.5, 0.1713], ["Ga", 0.5, 0.25, 0.1713], ["In", 0.75, 0.0, 0.1713], ["Ga", 0.5, 0.75, 0.1713], ["In", 0.75, 0.5, 0.1713], ["P", 0.1144, 0.125, 0.1285], ["P", 0.3856, 0.375, 0.1285], ["P", 0.1144, 0.625, 0.1285], ["P", 0.3856, 0.875, 0.1285], ["P", 0.6144, 0.125, 0.1285], ["P", 0.8856, 0.375, 0.1285], ["P", 0.6144, 0.625, 0.1285], ["P", 0.8856, 0.875, 0.1285], ["Ga", 0.9966, 0.9925, 0.0834], ["In", 0.2533, 0.2468, 0.0862], ["Ga", 0.0035, 0.4978, 0.0853], ["In", 0.2496, 0.75, 0.0846], ["Ga", 0.4992, 0.001, 0.0848], ["In", 0.7552, 0.2453, 0.0847], ["Ga", 0.5015, 0.5012, 0.0867], ["In", 0.7534, 0.7517, 0.0837], ["P", 0.1316, 0.3839, 0.0441], ["P", 0.3793, 0.1183, 0.0421], ["P", 0.1088, 0.862, 0.0396], ["P", 0.3917, 0.6262, 0.0438], ["P", 0.6219, 0.3833, 0.045], ["P", 0.8776, 0.1108, 0.0401], ["P", 0.6189, 0.8828, 0.0415], ["P", 0.8926, 0.6229, 0.0406], ["Ga", 0.0221, 0.2382, 0.0127], ["In", 0.2333, 0.9973, 0.9975], ["Ga", 0.0307, 0.7102, 0.994], ["In", 0.2758, 0.5009, 0.9963], ["Ga", 0.4992, 0.2571, 0.0078], ["In", 0.7121, 0.022, 0.9897], ["Ga", 0.498, 0.7589, 0.0018], ["In", 0.7304, 0.5304, 0.0007], ["O", 0.6458, 0.9617, 0.75], ["O", 0.5278, 0.506, 0.8967], ["O", 0.1077, 0.4261, 0.7476], ["O", 0.6437, 0.6233, 0.4576], ["Al", 0.7075, 0.0989, 0.6354], ["O", 0.5443, 0.3216, 0.5483], ["O", 0.666, 0.603, 0.8034], ["O", 0.5029, 0.8827, 0.6063], ["O", 0.2909, 0.3089, 0.4843], ["Mg", 0.054, 0.6937, 0.5928], ["O", 0.9762, 0.8562, 0.6137], ["O", 0.3233, 0.5292, 0.9329], ["Mg", 0.9761, 0.4396, 0.576], ["Al", 0.306, 0.5365, 0.819], ["O", 0.1896, 0.7838, 0.6269], ["Mg", 0.0923, 0.5324, 0.4977], ["Mg", 0.5318, 0.3318, 0.7659], ["O", 0.6421, 0.8392, 0.6803], ["Al", 0.0315, 0.8875, 0.9181], ["Mg", 0.5814, 0.3632, 0.6891], ["Al", 0.7709, 0.6123, 0.588], ["Mg", 0.5804, 0.1548, 0.5583], ["O", 0.2122, 0.0286, 0.6182], ["Al", 0.0101, 0.878, 0.8205], ["Mg", 0.4936, 0.6007, 0.7739], ["Al", 0.9047, 0.8503, 0.5018], ["Mg", 0.7165, 0.9726, 0.802], ["Mg", 0.7796, 0.7021, 0.8314], ["O", 0.5982, 0.1639, 0.9786], ["Mg", 0.27, 0.7077, 0.6728], ["Mg", 0.3822, 0.2956, 0.832], ["Al", 0.112, 0.9217, 0.6356], ["Mg", 0.5498, 0.1165, 0.9248], ["O", 0.3843, 0.0437, 0.7029], ["O", 0.0314, 0.4398, 0.901], ["Mg", 0.3625, 0.8978, 0.736], ["Mg", 0.589, 0.4864, 0.8404], ["Mg", 0.4627, 0.0523, 0.8228], ["Mg", 0.4337, 0.307, 0.5964], ["Mg", 0.2971, 0.0471, 0.5674], ["Mg", 0.9375, 0.1451, 0.7995], ["Al", 0.577, 0.6302, 0.5082], ["O", 0.8603, 0.4893, 0.7597], ["O", 0.6857, 0.5766, 0.5427], ["Mg", 0.8725, 0.2164, 0.5785], ["Al", 0.2955, 0.1679, 0.8932], ["Al", 0.4122, 0.8535, 0.504], ["O", 0.9068, 0.2583, 0.894], ["Mg", 0.4551, 0.8156, 0.8128], ["O", 0.5101, 0.4032, 0.6368], ["O", 0.1929, 0.2934, 0.6656], ["O", 0.4337, 0.811, 0.8979], ["O", 0.8183, 0.8531, 0.5451], ["O", 0.9674, 0.766, 0.946], ["O", 0.8099, 0.1075, 0.6754], ["O", 0.4988, 0.7669, 0.7536], ["Al", 0.1649, 0.7085, 0.7563], ["O", 0.0078, 0.306, 0.8186], ["Mg", 0.417, 0.5419, 0.6409], ["Mg", 0.9214, 0.3287, 0.4979], ["Mg", 0.5571, 0.0788, 0.7162], ["Mg", 0.3571, 0.7814, 0.5957], ["Mg", 0.8344, 0.5809, 0.5083], ["Al", 0.1381, 0.3243, 0.7862], ["O", 0.6356, 0.2285, 0.7316], ["O", 0.7116, 0.2067, 0.5974], ["Mg", 0.6448, 0.8832, 0.5608], ["O", 0.6459, 0.0926, 0.4441], ["Mg", 0.0719, 0.6643, 0.8441], ["Mg", 0.3847, 0.6477, 0.8873], ["O", 0.9447, 0.0154, 0.918], ["O", 0.6072, 0.6555, 0.9751], ["O", 0.8039, 0.5088, 0.9372], ["O", 0.4496, 0.4437, 0.8067], ["O", 0.9671, 0.302, 0.6203], ["O", 0.4299, 0.1348, 0.5886], ["Mg", 0.0657, 0.0538, 0.5187], ["Mg", 0.6092, 0.8593, 0.8922], ["Al", 0.3453, 0.9022, 0.928], ["Mg", 0.8807, 0.6658, 0.9057], ["O", 0.7205, 0.7208, 0.8874], ["Mg", 0.1612, 0.5408, 0.9163], ["O", 0.0115, 0.817, 0.8699], ["Al", 0.5665, 0.7803, 0.64], ["O", 0.7, 0.7249, 0.6149], ["Mg", 0.426, 0.3828, 0.5132], ["Al", 0.7211, 0.5582, 0.7553], ["O", 0.2324, 0.795, 0.7204], ["Al", 0.6724, 0.2251, 0.8375], ["Mg", 0.1911, 0.7867, 0.5196], ["O", 0.3859, 0.2966, 0.8938], ["Mg", 0.1065, 0.1707, 0.6372], ["O", 0.4364, 0.9776, 0.4756], ["O", 0.4206, 0.6526, 0.8284], ["O", 0.7909, 0.4819, 0.6167], ["O", 0.8162, 0.2092, 0.4784], ["Mg", 0.0248, 0.1566, 0.935], ["Mg", 0.2183, 0.0585, 0.8008], ["O", 0.3875, 0.8623, 0.978], ["O", 0.7796, 0.3462, 0.6868], ["Al", 0.7802, 0.2157, 0.7144], ["O", 0.31, 0.7629, 0.4788], ["O", 0.2555, 0.5328, 0.6757], ["Al", 0.8838, 0.9436, 0.5814], ["O", 0.9933, 0.475, 0.6777], ["O", 0.5757, 0.1036, 0.659], ["O", 0.3179, 0.1326, 0.8424], ["Mg", 0.6488, 0.6, 0.9215], ["O", 0.8987, 0.1434, 0.7416], ["Mg", 0.8693, 0.4429, 0.8189], ["O", 0.1263, 0.5984, 0.4457], ["O", 0.0133, 0.6665, 0.7375], ["Al", 0.8935, 0.7741, 0.7452], ["O", 0.0503, 0.0206, 0.8114], ["O", 0.8687, 0.8352, 0.7965], ["O", 0.4206, 0.3649, 0.9754], ["O", 0.1871, 0.1509, 0.5414], ["O", 0.4395, 0.7066, 0.6563], ["Mg", 0.8012, 0.0993, 0.894], ["O", 0.759, 0.9668, 0.6126], ["Al", 0.1407, 0.438, 0.6564], ["O", 0.5343, 0.2075, 0.8114], ["O", 0.5828, 0.922, 0.8364], ["O", 0.317, 0.8811, 0.5468], ["O", 0.0762, 0.379, 0.5261], ["O", 0.0517, 0.8794, 0.5137], ["O", 0.3602, 0.6075, 0.5892], ["O", 0.3772, 0.0579, 0.9208], ["O", 0.6749, 0.9838, 0.9286], ["Mg", 0.7993, 0.8448, 0.6546], ["O", 0.7527, 0.707, 0.7376], ["O", 0.9321, 0.4815, 0.4711], ["O", 0.9462, 0.0718, 0.562], ["O", 0.2335, 0.3913, 0.8209], ["Al", 0.9039, 0.385, 0.9285], ["O", 0.0856, 0.114, 0.4606], ["O", 0.9114, 0.596, 0.8472], ["O", 0.268, 0.5926, 0.7688], ["O", 0.1857, 0.9096, 0.9326], ["O", 0.8932, 0.8834, 0.7079], ["O", 0.2194, 0.598, 0.8625], ["Mg", 0.2925, 0.201, 0.7129], ["O", 0.0473, 0.0309, 0.6697], ["O", 0.3548, 0.9471, 0.7922], ["Mg", 0.2817, 0.4563, 0.7289], ["Al", 0.7443, 0.0707, 0.4858], ["O", 0.4713, 0.5269, 0.488], ["O", 0.915, 0.6132, 0.5652], ["O", 0.156, 0.6299, 0.5419], ["O", 0.539, 0.775, 0.5214], ["O", 0.2993, 0.3879, 0.5598], ["Al", 0.2401, 0.531, 0.573], ["O", 0.4019, 0.3323, 0.7253], ["O", 0.8433, 0.3618, 0.5474], ["Al", 0.2058, 0.2954, 0.529], ["O", 0.5959, 0.4901, 0.7356], ["Al", 0.4261, 0.4144, 0.9245], ["O", 0.8631, 0.7244, 0.4765], ["Al", 0.926, 0.0358, 0.7021], ["Al", 0.9887, 0.5093, 0.7305], ["Mg", 0.6875, 0.3786, 0.5761], ["O", 0.1083, 0.7736, 0.7997], ["Al", 0.6306, 0.8178, 0.7317], ["O", 0.1287, 0.5989, 0.9722], ["Al", 0.0448, 0.3064, 0.8719], ["O", 0.6637, 0.0352, 0.5284], ["O", 0.1957, 0.1963, 0.7647], ["Mg", 0.4318, 0.0374, 0.6397], ["O", 0.8654, 0.9726, 0.4689], ["O", 0.1208, 0.1374, 0.9836], ["Al", 0.876, 0.397, 0.6511], ["O", 0.6508, 0.1917, 0.8876], ["O", 0.7155, 0.3706, 0.8275], ["O", 0.1457, 0.2111, 0.8953], ["O", 0.7855, 0.1129, 0.827], ["O", 0.1203, 0.5045, 0.6073], ["O", 0.9418, 0.2992, 0.9694]]}, "definitions": "The barrier for holes is the channel's valence edge less the insulator's, and that for electrons is the insulator's conduction edge less the channel's. By our own rule, the glass's valence edge passes over one filled level for every 20 anions, which in oxides usually puts it 0.2 to 0.7 eV under the highest, and with nitrogen can put it further. Its conduction edge passes over up to as many empty levels that are spread over fewer than ten atoms.", "run_times": ["r²SCAN and HSE06 on the channel's crystal in our DFT code (8 atoms): 85 s on 16 vCPUs (Intel Xeon).", "melt, quench and vibrations of the glass with PET-MAD, 6 runs (132 atoms): 1,480 to 3,333 s each on 4 vCPUs (AMD EPYC, Intel Xeon).", "r²SCAN relaxation of the glass in our DFT code, 6 runs (132 atoms): 103 to 296 s each on 16 vCPUs (AMD EPYC).", "levels of the glass in our DFT code, once with HSE06 and twice with dielectric-dependent PBE0, 6 runs (132 atoms): 271 to 443 s each on 16 vCPUs (AMD EPYC).", "melt and quench of the insulator on the channel with PET-MAD, 10 runs (265 atoms): 565 to 5,473 s each on 16 vCPUs (AMD EPYC, Intel Xeon).", "r²SCAN relaxation of the stack in our DFT code, 10 runs (265 atoms): 177 to 570 s each on 16 vCPUs (AMD EPYC, Intel Xeon)."]}